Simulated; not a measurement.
{"formula": "KIO4", "space_group": "I4_1/a", "property": "relaxed structure and ground state", "method": {"name": "PBE0", "program": "dft", "in_general": "The crystal is relaxed with density functional theory in a plane-wave PAW code, using PBE0, a hybrid functional with a quarter of exact exchange, with spin. DFT starts from a learned potential's guess (PET-MAD or PET-OMat) where that lies near the starting structure, and from the starting structure too where the guess goes far. A few collinear magnetic orders are tried wherever a moment survives, and the relaxation keeps the starting symmetry unless such an order lowers it. All this is at 0 K, for perfectly ordered crystals, without zero-point energy, spin–orbit coupling, a Hubbard U or long-range dispersion forces. Here r²SCAN relaxes each crystal first and searches its magnetic orders. PBE0 then relaxes it again on a coarser k-mesh, and its energy is corrected to the usual mesh by the change that r²SCAN shows between the two. In HSE06, where we tested it, that leaves an error of about 2 meV per atom in an insulator, and up to 20 in a metal. Where both functionals give a crystal no moments and a gap of over 0.15 eV, and r²SCAN shows that the coarser mesh displaces its structure, that is corrected in the same way."}, "values": {"volume_Å3_per_atom": 17.86, "density_g_per_cm3": 3.56, "formation_energy_eV_per_atom": -0.626, "band_gap_eV": 5.36, "least_direct_gap_eV": 5.37, "magnetic_order": "none"}, "structure": {"origin_choice": 2, "cell": {"a": 5.816, "c": 12.671}, "sites": [["K", "4a", 0, 0.25, 0.125], ["I", "4b", 0, 0.25, 0.625], ["O", "16f", 0.1286, 0.0342, 0.7031]], "relaxed_in": "PBE0", "starting_structure": "a calculated one from the Materials Project", "before_relaxation": {"space_group": "I4_1/a", "origin_choice": 2, "cell": {"a": 5.732, "c": 12.448}, "sites": [["K", "4a", 0, 0.25, 0.125], ["I", "4b", 0, 0.25, 0.625], ["O", "16f", 0.1337, 0.0309, 0.7048]]}}, "notes_on_the_results": {"notes": ["Relaxed KIO₄: space group I4_1/a, 12 atoms in the primitive cell, 17.86 Å³ per atom, 3.56 g/cm³", "Neighbours: K has 8 O (4 at 2.83 and 4 at 2.89 Å) [KO₈ triangular dodecahedron]. I has 4 O at 1.76 Å [IO₄ tetrahedron]. O has 1 I at 1.76 Å and 2 K at 2.83 and 2.89 Å.", "Formation energy: −0.626 eV per atom, from bcc K (space group Im-3m), solid I₂ (space group Cmce) and O₂ molecules.", "Magnetism: no moments.", "r²SCAN had relaxed the crystal to 17.16 Å³ per atom.", "Band gap (PBE0): 5.36 eV, indirect, from a point near k = (0.15, 0.2, 0) to Γ. At their nearest, the two edges' k-points lie 0.27 Å⁻¹ apart. The least direct gap is 5.37 eV, at Γ. On this structure r²SCAN's gap is 3.29 eV, and its least direct gap is 3.31 eV. Here k is in the reciprocal axes of the conventional cell."]}, "run_times": {"this_calculation": ["r²SCAN single point, 4 runs (12 atoms): from 5 s (16 k-points) to 28 s (4×4×4 k-mesh, spin-polarised) on 4 vCPUs (Intel Xeon), summing to 58 s.", "r²SCAN relaxation (12 atoms, 4×4×4 k-mesh, 6 steps): 40 s on 4 vCPUs (Intel Xeon).", "PBE0 relaxation (12 atoms, 16 k-points, 5 steps): 39 s on 16 vCPUs (AMD EPYC).", "r²SCAN single point with band energies, 2 runs (12 atoms, 4×4×4 k-mesh): 9 s (bands at 13 k-points) and 18 s (bands at 63 k-points) on 4 vCPUs (Intel Xeon).", "PBE0 single point with band energies (12 atoms, 32 k-points, bands at 1 k-point): 50 s on 16 vCPUs (Intel Xeon).", "Together these used 32 vCPU-minutes."]}}